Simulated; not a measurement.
{"series": "The resistance of grain boundaries in CoAl (CsCl type): the misorientation of the (310) twin, on other planes through [001]", "what_changes": "the plane's inclination to (310). A member keeps its usual name, which may be another description of the same boundary.", "about": "These values are gathered from the members' own records, and the series may have further members that aren't given here. A pair of members is compared in the methods that have both. The methods disagree on it if two put it in opposite orders, each by more than any stated margin, and it's otherwise too close to tell if one is within that margin. Signs are counted likewise. A percentage is null where the mean size is within the margin. Agreement between methods doesn't show that they're right.", "quantities": [{"quantity": "the specific resistance at 300 K, in fΩ m²", "methods_and_checks": [{"for": ["Σ5 (310)[001] symmetric tilt boundary, at 0°", "Σ5 (430)/(100)[001] asymmetric tilt boundary, at 18.4°"], "about": "The resistance leaves out the perfect crystals' ballistic one. We found no usable measurement of the resistance of a boundary or fault in such a compound. On elemental metals' clean boundaries this method missed its lab check, as in earlier studies, since real polycrystals resisted up to several times as much."}, {"for": ["Σ5 (210)[001] symmetric tilt boundary, at 45.0°"], "about": "The resistance leaves out the perfect crystals' ballistic one. We found no usable measurement of the resistance of a boundary or fault in such a compound. On elemental metals' clean boundaries this method missed its lab check, as in earlier studies, since real polycrystals resisted up to several times as much."}], "members": [{"member": "Σ5 (310)[001] symmetric tilt boundary, at 0°"}, {"member": "Σ5 (430)/(100)[001] asymmetric tilt boundary, at 18.4°"}, {"member": "Σ5 (210)[001] symmetric tilt boundary, at 45.0°"}]}]}